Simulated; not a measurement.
{"formula": "Rb3Mn2Cl2F5", "space_group": "I4/mmm", "property": "Bader charges", "method": {"name": "r²SCAN+U (U = 1.7 eV on Mn), with Bader's analysis of the density", "program": "our DFT code", "known_error": "In our tests on over 100 crystals, our DFT code's and VASP's mean charges of an element differed by 0.01 e in the median, and by about 0.3 e at most, in perchlorates, where our DFT code's match a calculation with all the electrons."}, "notes": ["A Bader charge is not an oxidation state: in a salt it's usually smaller, and in an alloy it also counts how the atoms share the space.", "Our own script averages the atoms' charges, and gives any maximum of the density on a bond between two like atoms of a non-metal or metalloid to those atoms.", "The remaining notes are on the crystal's structure and ground state.", "In our tests on five chlorides and bromides, the gap in r²SCAN with a U was up to 1.5 eV too narrow. We have tested no fluoride, whose gap may be several eV too narrow.", "r²SCAN+U can choose the wrong magnetic order, or give one to a crystal that really has none."], "values": {"mean_charges_e": {"Rb": 0.87, "Mn": 1.61, "Cl": -0.8, "F": -0.85}, "mean_basin_volumes_Å3": {"Rb": 23.9, "Mn": 10.4, "Cl": 32.3, "F": 14.9}}, "structure": {"cell": {"a": 4.378, "c": 24.155}, "sites": [["Rb", "2a", 0, 0, 0], ["Rb", "4e", 0, 0, 0.1691], ["Mn", "4e", 0, 0, 0.4137], ["Cl", "4e", 0, 0, 0.3091], ["F", "2b", 0, 0, 0.5], ["F", "8g", 0, 0.5, 0.0843]], "relaxed_in": "r²SCAN+U (U = 1.7 eV on Mn)", "starting_structure": "a calculated one from the Alexandria database"}, "ground_state": {"method": "r²SCAN+U", "program": "our DFT code", "energy_above_hull_meV_per_atom": 16, "magnetic_order": "antiferromagnetic"}, "run_times": {"this_property": ["Our DFT code, r²SCAN+U single point with Bader charges (24 atoms, 100 k-points, spin-polarised): 33 s on 16 vCPUs (Intel Xeon)."]}}